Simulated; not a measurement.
{"formula": "Ni2Se3", "space_group": "P-31c", "property": "magnetocrystalline anisotropy and orbital moments", "method": {"name": "r²SCAN with spin–orbit coupling, in the projected form, by second variation, summed by tetrahedra, without the spins' canting", "program": "dft", "known_error": "On 20 ferromagnetic metals in our tests, given their measured structures and orders, it had the measured easy direction for 16 and the anisotropy constant within a factor of two for 10, but another order can reverse its sign. r²SCAN has no unique form for spins that can tilt. On 60 random magnets with small cells, in the DFT code but with smearing, older PAW data and coarser k-meshes, the spin–orbit part in its multicollinear form, which we trust less, differed from the projected form's by a median of 21%, and had the other sign for 6."}, "notes": ["The anisotropy is for 0 K, and includes the dipolar energy. We haven't tested the orbital moments against measurements.", "The remaining notes are on the crystal's structure and ground state.", "Without a U, r²SCAN can turn an insulating sulfide or selenide with moments into a metal, as r²SCAN did GaV₄S₈ in our tests, though most such metals had no gap in HSE06 either.", "r²SCAN can give a metal moments that are too large, or that the real one lacks, and can choose the wrong order."], "structure": {"cell": {"a": 6.214, "c": 10.523}, "sites": [["Ni", "2b", 0, 0, 0], ["Ni", "2c", "1/3", "2/3", 0.25], ["Ni", "4f", "1/3", "2/3", 0.5076], ["Se", "12i", 0.0051, 0.3357, 0.1194]], "relaxed_in": "r²SCAN", "starting_structure": "a calculated one from the Open Quantum Materials Database"}, "values": {"anisotropy_constant_MJ_per_m3": 0.12, "anisotropy_energy_meV_per_magnetic_atom": 0.032, "easy_axis": "c", "direction_is_clear_of_the_k_point_error": false, "orbital_moments_μB": {"spins along c": {"Ni1": 0.036, "Ni2": 0.049, "Ni3": 0.023, "Se": 0.004}, "spins along [1 −1 0]": {"Ni1": 0.041, "Ni2": 0.046, "Ni3": 0.026, "Se": 0.005}}}, "ground_state": {"method": "r²SCAN", "program": "dft", "energy_above_hull_meV_per_atom": 34, "magnetic_order": "ferrimagnetic"}, "notes_on_the_results": {"notes": ["In the calculated order, spins are opposed in all of the Ni2–Ni3 pairs at 2.71 Å and in none of the Ni1–Ni3 pairs at 3.59 Å. An element's sites are numbered as they come in the structure. The real crystal's pattern can be another.", "Spin–orbit coupling is added to the collinear state by second variation. In r²SCAN the spin moments within atomic spheres are Ni1 0.69, Ni2 −0.73, Ni3 0.44 μB.", "The easy axis comes out as c. Spins at right angles to it, along [1 −1 0], cost 0.0320 meV per magnetic atom more, so K = 0.116 MJ/m³, to within about 0.080 from the k-points and how they are summed. K is too near its error, so which direction is easier isn't settled.", "In meV per magnetic atom, the energy along [1 −1 0] less that along c is made of +0.078 from spin–orbit coupling in second variation with smearing, −0.044 from removing the smearing and −0.002 from the dipolar fields between the atoms (without a sample's shape). Half the change in each element's spin–orbit energy is Ni +0.018, Se +0.065. That splits what two elements cause together equally between them, and would add up to the first part if second order were exact. The shares leave out what removing the smearing adds, so they are at best a rough guide to which element causes the anisotropy.", "Orbital moments are means over a site's atoms, projected on orthogonalised (Löwdin) atomic orbitals, in second variation, and positive where parallel to the atom's spin.", "The dipolar part is summed over the spin density of the run without spin–orbit coupling. It leaves out each atom's field on itself, taking an atom to be all the points that lie nearest to it. With touching spheres as the atoms, it would be −0.0015 meV per magnetic atom, in place of −0.0016.", "In its projected form, r²SCAN sees the spin density only along the direction that is being tested, so a tilt of the spins away from that direction has no exchange field. Symmetry lets the spins cant when they lie along some of these directions. The projected form leaves out the energy of that canting, which can exceed the whole anisotropy, and reverse its sign.", "The finest k-mesh has 3,888 points. The directions' energies are summed on it by tetrahedra, which have no smearing but converge more slowly with the k-mesh. The density, the spin and orbital moments and the elements' shares have a Gaussian smearing of 0.1 eV. The PAW data and the cutoff, of 528 eV, are the defaults of the DFT code."]}, "run_times": {"this_property": ["r²SCAN single point (20 atoms, 144 k-points, spin-polarised): 37 s on 8 vCPUs (Intel Xeon).", "NumPy and SciPy, dipolar sum over the spin density: 15 s on 8 vCPUs (Intel Xeon).", "r²SCAN single point with force-theorem magnetic anisotropy, continued from the converged state, 2 runs (20 atoms, 144 k-points, spin-polarised): 9.9 min (1,152-point k-mesh for the non-self-consistent bands) and 20 min (3,888-point k-mesh for the non-self-consistent bands) on 8 vCPUs (Intel Xeon).", "Together these used 4.1 vCPU-hours."]}}